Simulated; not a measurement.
{"property": "migration barrier of a dopant or an impurity", "host": "ZrN", "host_structure": "rock-salt", "guest": "Ru", "defect": "Ru on a site of Zr, paired with a vacancy of Zr", "definition": "The highest point of the lowest path that was found on which the guest can travel without end in at least one direction, counted from the defect's lowest form (a form is a relaxed local minimum). As for diffusion in equilibrium, the path needn't pass through that form, though a guest that starts there has to get out of it first. Only paths on which the vacancy stays within 4.6 Å of the guest's site count, so the path has any way that the vacancy needs round the guest as well as their exchange. At most one host atom may be on a site of another element, and it has to stay near the guest. It leaves out the energy to form the vacancy.", "method": "Plane-wave PAW DFT in our DFT code, on the host's r²SCAN lattice, with the supercell fixed and all atoms free. Forms were relaxed from many starts and joined by climbing-image elastic bands, in r²SCAN at 420 eV, in 128 sites with 2×2×2 k-points. In all it took 40 relaxations and 64 bands in r²SCAN. r²SCAN's barrier is from single points on the deciding structures, at 520 eV with 4×4×4 k-points. It has no spin polarisation. There is no zero-point, thermal, spin–orbit or added dispersion term.", "known_errors": "r²SCAN missed 10 measured activation energies of solutes in Cu and Al by 0.23 eV on average (at worst 0.56 too low). No other host was checked. The search can miss a lower form or path. A second one, with other random starts and twice the effort, moved 3 of 97 barriers by over 0.1 eV. VASP, on the same structures, came within 0.02 eV of 18 r²SCAN barriers of closed-shell defects in hosts with a gap, on average, and 0.11 at worst.", "doubts": ["Some of these results are doubtful; see the notes after them."], "migration_barrier_eV": {"r2SCAN": 2.71}, "r2SCAN_barrier_is_for_travel": "in all three dimensions", "directions": {"about": "These are r²SCAN's as relaxed, and those by extent count from form A. Directions and planes are in the conventional cell, and stand for their equivalents, which together may span more dimensions than one path does. All but the lowest had a lighter search, and so are upper bounds.", "r2SCAN_barriers_by_extent_of_travel_eV": {"in all three dimensions": 2.77}}, "path": {"about": "Structures and energies here are r²SCAN's as relaxed, before the final single points, and energies count from form A. A letter stands for all of a form's copies by symmetry, and a hop may be taken either way. Up to five of the lowest forms are listed, with those on the path. Other atoms than those named may lie well off their sites.", "forms": {"A": {"r2SCAN_energy_eV": 0.0, "is": "Ru on a site of Zr, with a site of Zr empty 4.6 Å from its own. Nearest to the guest are 6 N at 2.20 to 2.29 Å."}, "B": {"r2SCAN_energy_eV": 0.32, "is": "Ru 0.7 Å from a site of Zr, with a site of Zr empty 4.6 Å from its own. Nearest to the guest are 3 N at 2.06 to 2.25 Å."}, "C": {"r2SCAN_energy_eV": 0.42, "is": "Ru on a site of Zr, with a site of Zr empty 3.2 Å from its own. Nearest to the guest are 6 N at 2.25 to 2.34 Å."}, "D": {"r2SCAN_energy_eV": 0.55, "is": "Ru 0.7 Å from a site of Zr, with a site of Zr empty 3.2 Å from its own. Nearest to the guest are 3 N at 2.08 to 2.13 Å."}, "E": {"r2SCAN_energy_eV": 0.58, "is": "Ru 0.7 Å from a site of Zr, with a site of Zr empty 3.2 Å from its own. Nearest to the guest are 2 N at 2.02 to 2.04 Å and 1 N at 2.52 Å."}, "F": {"r2SCAN_energy_eV": 2.51, "is": "Ru 0.8 Å from a site of Zr, with a site of Zr empty 3.2 Å from its own. Nearest to the guest are 3 N at 2.08 to 2.11 Å."}}, "hops": [{"hop": 1, "between": ["C", "D"], "largest_moves": "Ru by 0.6 Å", "r2SCAN_energies_along_it_eV": [0.42, 0.51, 0.6, 0.58, 0.55]}, {"hop": 2, "between": ["F", "D"], "largest_moves": "Zr by 1.8 Å and Ru by 1.5 Å", "r2SCAN_energies_along_it_eV": [2.51, 2.77, 1.83, 0.78, 0.59, 0.62, 0.59, 0.54, 0.55], "is_the_highest": true, "its_moments_or_occupations_change_on_the_way": true}, {"hop": 3, "between": ["C", "C"], "largest_moves": "Ru by 3.1 Å", "r2SCAN_energies_along_it_eV": [0.42, 0.59, 0.57, 1.0, 1.99, 1.1, 0.59, 0.57, 0.43]}], "a_sequence_of_hops_that_repeats": [1, 2, 2, 1, 3], "at_the_highest_saddle": "Nearest to the guest are 2 N at 2.04 to 2.05 Å and 2 N at 2.42 to 2.50 Å.", "r2SCAN_top_of_the_lowest_path_found_that_passes_through_A_as_relaxed_eV": 4.6}, "r2SCAN_as_relaxed_by_sites_in_the_supercell_eV": {"128": 2.77}, "structures": {"about": "The cells are the host's r²SCAN ones. The atoms are those within 4.5 Å of the guest, in Å from it, as r²SCAN relaxed them. The saddle needn't lie beside the lowest form.", "space_group": "Fm-3m (225)", "conventional_cell_ang": [[4.586, 0.0, 0.0], [0.0, 4.586, 0.0], [0.0, 0.0, 4.586]], "supercell_ang": [[0.0, 9.172, 9.172], [9.172, 0.0, 9.172], [9.172, 9.172, 0.0]], "lowest_form": ["Ru 0.00 0.00 0.00", "N 0.00 0.00 2.20", "N -2.28 0.00 0.04", "N 0.00 -2.28 0.04", "N 0.01 2.28 0.04", "N 2.28 0.00 0.04", "N 0.00 0.00 -2.29", "Zr -2.26 0.00 -2.24", "Zr 0.00 -2.26 -2.24", "Zr 0.00 2.27 -2.24", "Zr 2.27 0.00 -2.24", "Zr -2.27 2.27 0.03", "Zr 2.27 -2.27 0.03", "Zr -2.27 -2.27 0.03", "Zr 2.28 2.27 0.03", "Zr -2.22 0.00 2.35", "Zr 0.00 -2.23 2.35", "Zr 0.00 2.23 2.36", "Zr 2.23 0.00 2.35", "N -2.29 -2.29 -2.25", "N -2.29 2.29 -2.25", "N 2.29 -2.29 -2.25", "N 2.29 2.29 -2.25", "N -2.28 2.29 2.32", "N -2.28 -2.29 2.32", "N 2.29 -2.29 2.32", "N 2.29 2.29 2.33"], "highest_saddle": ["Ru 0.00 0.00 0.00", "N -0.01 0.55 -1.97", "N -0.01 -1.97 0.56", "N 2.25 0.57 0.69", "N -2.38 0.56 0.54", "Zr 0.00 -1.84 -1.84", "Zr 2.22 0.56 -1.66", "Zr -2.25 -1.74 0.48", "Zr 2.23 -1.76 0.50", "Zr -2.25 0.49 -1.74", "Zr 0.63 2.18 1.86", "N 0.03 0.47 2.92", "N -0.23 3.09 0.31", "Zr 0.03 2.78 -1.78", "Zr -0.01 -1.80 2.80", "N 2.29 -1.79 -1.81", "N -2.30 -1.83 -1.82", "Zr -2.26 0.54 2.76", "Zr -2.36 2.80 0.50", "Zr 2.44 0.37 2.89", "N -2.28 -1.77 2.78", "N -2.29 2.79 -1.79", "N 2.27 2.78 -1.87", "N 2.29 -1.84 2.79", "Zr 0.02 0.50 -4.12", "Zr 0.00 -4.13 0.50", "N -0.01 -4.09 -1.81", "N 0.00 -1.82 -4.10"]}, "notes_on_the_results": {"doubts": ["The lowest form has the vacancy as far from the guest as the definition allows, so they may repel, and be kept together only by the definition. r²SCAN's barrier counts from a separation of 4.6 Å, and leaves out any work to bring the vacancy there."]}, "warnings_in_any_run_including_those_set_aside": {"cutoff_below_recommended": "The cutoff of 420 eV is below the recommended 500 eV.", "neb_electronic_states": "The barrier may be based on energies from two different electronic states.", "neb_end_point": "The last end point has a residual force of 0.118 eV/Å, so the barrier from this end point is underestimated.", "changed_orbitals": "An atom's p, d or f electrons moved to other orbitals or atoms between two SCF runs."}, "run_times": ["a stretch of the search, which is many r²SCAN relaxations and elastic bands, in our DFT code, 9 runs (127 atoms): 3,965 to 6,707 s each on 16 vCPUs (AMD EPYC).", "r²SCAN single point, at the higher cutoff and on the finer mesh, in our DFT code, 3 runs (127 atoms): 421 to 464 s each on 16 vCPUs (AMD EPYC)."]}